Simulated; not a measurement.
{"formula": "Tl2PuO2Cl4", "space_group": "C2/m", "property": "magnetic ordering temperature, exchange couplings and magnons", "method": {"name": "r²SCAN+U (U = 1 eV on Pu) fit to collinear orders' energies, with a classical Monte Carlo", "program": "The DFT code and UppASD 6.0.2", "known_error": "Our tests had too few crystals with such spins to give its error."}, "notes": ["These values belong to the calculated collinear order, which may well not be the real one, and another order would have others.", "The couplings are from the energies of collinear orders, with the relaxed crystal held. 18 runs were made, in cells of up to 36 atoms. The k-meshes have 12 to 24 points.", "The Curie–Weiss temperature is much rougher than an ordering temperature, and can have the wrong sign where couplings compete.", "With the same couplings, quantum spins S would have mean-field and Curie–Weiss temperatures (S + 1)/S times as large as these classical ones.", "With a U the couplings and magnons may still be too strong. Classical spins order too low, which can hide that in the temperature.", "The remaining notes are on the crystal's structure and ground state.", "r²SCAN+U can choose the wrong magnetic order, or give one to a crystal that really has none."], "caution": "The crystal's structure or ground state is in some doubt; see the notes after the results.", "values": {"curie_temperature_K": null}, "structure": {"cell": {"a": 11.384, "b": 7.572, "c": 5.443, "beta": 88.26}, "sites": [["Tl", "4i", 0.348, 0, 0.27], ["Pu", "2a", 0, 0, 0], ["O", "4i", 0.111, 0, 0.7755], ["Cl", "8j", 0.1179, 0.2564, 0.2294]], "relaxed_in": "r²SCAN+U (U = 1 eV on Pu)", "starting_structure": "a calculated one, made by putting other elements into a structure from the Materials Project or the Crystallography Open Database and relaxing it with the learned potential PET-OMat"}, "ground_state": {"method": "r²SCAN+U", "program": "dft", "energy_above_hull_meV_per_atom": 106, "magnetic_order": "ferromagnetic", "kind_of_order_is_decided_in_this_method": false}, "notes_on_the_results": {"notes": ["Because of the f moments of Pu, none of the figures below is given as a value.", "They are fitted to E = −Σ J e·e over pairs of unit vectors, so a positive J favours parallel spins. There are 6 couplings, out to 9.3 Å, which take in those of longer bonds. Of the couplings, 2 are too small to tell from none, and taken as none. The fit misses the energies by 0.00 meV per spin, where those energies span 0.22 meV per spin. The spins are Pu 2.0 μB, by the orders' net moments. Spin–orbit coupling is left out, and the functional describes the f moments of Pu badly, so what follows may be far from the truth.", "The chief couplings in meV, each with the first atom's number of such neighbours: Pu–Pu +0.08 (2 at 5.44 Å), +0.01 (4 at 6.84 Å), +0.01 (2 at 7.57 Å), 0.00 (4 at 9.33 Å).", "All of one atom's couplings add up to: Pu +0.23 meV.", "In the model this order is stable against every small turn, so no spiral, canting or other order lies lower.", "In a classical Monte Carlo (UppASD) it orders at 0.56 K, against 0.90 K in mean field. The Curie–Weiss temperature is +0.90 K for these classical spins.", "Magnons, by UppASD's linear spin-wave theory without anisotropy: their band is 0.44 meV wide, and the stiffness D of ħω = Dq² is 1.2 meV Å², the geometric mean of three principal values that run from 0.86 to 2.5. That is an exchange stiffness A of 0.00 pJ/m.", "The remaining notes are on the crystal's structure and ground state.", "The ground state's moments on plutonium are the spins alone, without the orbital moments that spin–orbit coupling brings. The real moments on plutonium, and their order, may be quite different, or they may vanish.", "The magnetic order is undecided, since the lowest states are too close to rank with confidence."]}, "run_times": {"this_property": ["r²SCAN+U single point, 6 runs (18 atoms, 24 k-points, spin-polarised): 70 s to 1.8 min each on 4 vCPUs (Intel Xeon), summing to 8.8 min.", "r²SCAN+U single point, 12 runs (spin-polarised): from 17 s (18 atoms, 24 k-points) to 1.8 min (36 atoms, 18 k-points) on 16 vCPUs, summing to 10 min.", "UppASD, classical Heisenberg Monte Carlo temperature scan with the model's ground state and spin waves (1 spin and 6 couplings per cell, supercells of some thousands of spins): 14 s on 16 vCPUs (Intel Xeon).", "Together these used 3.4 vCPU-hours."]}}